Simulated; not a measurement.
{"formula": "Sr2Bi", "space_group": "I4/mmm", "property": "phonon-limited electrical resistivity", "method": {"name": "An attempt at harmonic phonons and their coupling to the electrons by linear response in r²SCAN, without spin–orbit coupling, and then at the Boltzmann equation, whose result our own script scales to the converged plasma energy", "program": "dft"}, "notes": ["Spin–orbit coupling is left out, which may matter with Bi.", "The second relaxation and the linear response have no dispersion forces."], "caution": "Some of these results are doubtful; see the notes after them.", "structure": {"cell": {"a": 5.083, "c": 17.989}, "sites": [["Sr", "4c", 0, 0.5, 0], ["Sr", "4e", 0, 0, 0.1771], ["Bi", "4e", 0, 0, 0.3646]], "relaxed_in": "r²SCAN+rVV10", "starting_structure": "a calculated one from the Materials Project"}, "values": {"resistivity_300K_microohm_cm": null}, "ground_state": {"method": "r²SCAN+rVV10", "program": "dft", "energy_above_hull_meV_per_atom": 25, "magnetic_order": "none"}, "notes_on_the_results": {"notes": ["No value is given. It is a semimetal or a poor metal, with a plasma energy of 0.9 eV in r²SCAN, whose few carriers depend too much on the functional and the mesh.", "The run's numbers follow all the same. They may be far off.", "The DFT code relaxed the crystal again in r²SCAN, where its volume is 2.1% larger. Linear response gave its harmonic phonons and their coupling to the electrons, on a mesh that stands for a supercell 14 Å wide. The electrons' smearing of 0.4 eV, with which the phonons were calculated, can hide a weak charge-density wave. For the sums over the Fermi surface, the phonons and their coupling were interpolated onto a much denser mesh.", "By the Boltzmann equation, phonons give a perfect crystal 120 μΩ cm at 300 K, as the inverse of its mean conductivity. It is 85.3 in the plane of a and b, and 610 along c.", "Carriers, in r²SCAN: a plasma energy of 0.86 eV, 0.28 states per eV per atom at the Fermi level, and a root mean square speed of 0.20 × 10⁶ m/s. The plasma energy is a root mean square over directions. It is 1.01 in the plane of a and b, and 0.389 along c.", "Scattering: λ = 0.07, and λ_tr = 0.08 with each collision counted by how much it turns the current. Half of λ_tr comes from phonons under 9.2 meV. The lifetime, by Drude's formula, is 55.9 fs.", "In μΩ cm, the resistivity is 1207 λ_tr over the square of the plasma energy in eV, times 0.99 for how fully 300 K excites the phonons, and times 0.93 for the rest: the current favours the states that scatter least, and the bands change within kT of the Fermi level. With only the temperature and the phonons' excitation changed, as in Ziman's formula, it rises by 0.341% per K at 300 K, and falls to 26.2 μΩ cm at 77 K, where that formula errs high. Half of the resistivity at 77 K comes from phonons under 8.4 meV.", "The mean free path, weighted by the current, is 9.96 nm. A square wire 8 nm wide along a, the best of three directions at right angles, would have 163 μΩ cm, if its walls scatter every electron diffusely. Wires in other directions may differ: in our two tests on cubic metals, they gave up to 7% more in NiAl, and about twice as much in ReO₃.", "By Drude's formula, the resistivity is scaled from the plasma energy on the Fermi surface's mesh to the converged one. The mean free path isn't scaled, and its change with the mesh isn't given. With an eighth of the points on the mesh for the Fermi surface, the resistivity comes out within 1%, and the wire's differs by 1%. The density of states on the mesh for the Fermi surface is 11% below the converged one, so λ is probably about as much too low. The figure that is given for the states at the Fermi level is the converged one, and not the mesh's. The phonons' own mesh wasn't refined. The phonons were calculated directly at none of the wavevectors that would double the primitive cell, so an instability there could be missed."], "on_the_method": {"known_error": "In our tests it gave 0.35 to 1.6 times the measured resistivities of 37 compounds, and typically 0.85 times. Those runs had passed the checks that this one failed."}}, "run_times": {"this_property": ["r²SCAN single point (6 atoms, 75 k-points): 7 s on 4 vCPUs (AMD EPYC).", "r²SCAN relaxation (6 atoms, 243 k-points, 5 steps): 19 s on 4 vCPUs (AMD EPYC).", "r²SCAN relaxation (6 atoms, 392 k-points, 2 steps): 7 s on 16 vCPUs (AMD EPYC).", "r²SCAN DFPT electron–phonon coupling with its ground state, Boltzmann resistivity and Eliashberg equations (6 atoms, 72 k-points, 9-point q-mesh, 1,944-point fine k- and q-mesh): 34 min on 16 vCPUs (AMD EPYC).", "Together these used 9.1 vCPU-hours."]}}